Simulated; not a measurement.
{"material": "amorphous Ga₁₆S₄₆Se₃₈", "family": "infrared chalcogenide glasses", "design": {"base": "S", "second": "Ga", "second_percent": 16, "third": "Se", "third_percent": 38, "fourth": null, "fourth_percent": 0}, "nominal_atomic_percent": {"Ga": 16.0, "S": 46.0, "Se": 38.0}, "method": "One cell of this glass. A learned potential (a NEP) made a melt of about 100 atoms at 1400 K. The DFT code then cooled it on r²SCAN+rVV10's own forces, from 1200 to 300 K at 14 K/ps under 0.3 GPa, at Γ, with large-core PAW datasets, a cutoff of 300 eV, a smearing of 0.15 eV, steps of 7 fs and a loose convergence of the electrons. It then relaxed the atoms and the volume at 0 K, with its usual datasets. One cell's values scatter about the glass's. The load was chosen to bring six trial glasses near their measured densities when a learned potential cooled them. So fast a quench leaves more disorder than a real glass has, and the composition may really crystallise or unmix. The DFT code calculated the cells in r²SCAN+rVV10 at Γ, without spin. A cell counts as relaxed if no force is over 0.15 eV/Å. A learned potential proposes how the ions follow a strain or a field, and directions in which it slides are pinned. That can leave one cell's modulus a fifth too high. The moduli are Voigt's averages, an upper bound. Neighbours are counted within 0.4 Å of the sum of their covalent radii but not across four-membered rings, and their means are over the atoms. The mean bond length averages each kind of bond's median. The formation energy is from the elements' crystals, in the same build and at the same cutoff but on their own k-meshes, with no correction. The electrons' responses are plain r²SCAN's. ε∞ and the Born charges are by perturbation theory, on a shifted 2×2×2 mesh. The spectrum is the DFT code's, of independent electrons on a 2×2×2 mesh, with the empty bands raised by HSE06's shift. Tauc's line is fitted where α is 100,000 to 400,000 per cm. The index is at 1550 nm, from that spectrum alone. The index leaves out the defects' absorption, below the Tauc gap or under 0.25 eV in r²SCAN. From that cut up to the foot of the range of Tauc's fit, or to 0.2 eV above the cut if that is higher, ε₂ is capped by a curve of Tauc's form, (1 − cut/E)², which is scaled to meet the spectrum there, so that ε₂ falls to zero with no step. That shape is a choice. The cut, and the share of ε₂ that the cap keeps, are the whole glass's. A nearly gapless cell's index can be a fifth from the others'. In plain r²SCAN this cell's gap is 1.44 eV at Γ, but 1.38 eV on the spectrum's mesh, so a gap at Γ overstates its band gap.", "check_against_measurements": "None of these values has been checked against measurements.", "atoms_in_the_cell": {"Ga": 16, "S": 46, "Se": 38}, "density_g_per_cm3": 3.395, "youngs_modulus_gpa": null, "mean_coordination": 2.46, "mean_bond_length_angstrom": 2.271, "formation_energy_ev_per_atom": -0.188, "static_dielectric_constant": 7.417, "refractive_index": 2.358, "tauc_gap_ev": null, "bulk_modulus_gpa": null, "shear_modulus_gpa": null, "electronic_dielectric_constant": 5.662, "hse06_gap_between_levels_at_gamma_ev": 2.069, "failures": [], "structure_relaxed_by_dft": {"cubic_cell_side_angstrom": 13.984, "positions_angstrom": {"Ga": [[4.767, 9.398, 2.019], [1.224, 0.174, 7.878], [13.682, 1.74, 4.788], [7.174, 10.415, 4.499], [1.849, 7.605, 6.804], [3.922, 12.379, 8.156], [3.417, 0.218, 5.157], [2.359, 11.257, 0.184], [5.279, 12.747, 11.322], [6.726, 8.144, 12.795], [3.67, 10.129, 5.556], [0.395, 10.604, 7.191], [3.521, 6.887, 13.457], [12.291, 7.693, 8.648], [9.779, 8.223, 10.717], [13.653, 4.97, 6.109]], "S": [[1.613, 11.985, 8.56], [5.316, 5.393, 3.064], [5.272, 9.106, 4.245], [13.793, 0.094, 10.996], [1.164, 0.024, 5.558], [4.471, 12.249, 5.927], [10.722, 9.216, 9.017], [3.897, 11.419, 1.759], [9.491, 0.181, 11.78], [8.806, 12.564, 6.71], [13.575, 12.693, 1.664], [2.382, 11.517, 11.951], [0.952, 8.166, 4.767], [8.612, 8.489, 4.173], [12.846, 2.925, 6.524], [12.63, 12.387, 10.386], [4.23, 1.69, 6.678], [8.403, 13.838, 10.242], [8.026, 9.328, 11.428], [5.291, 7.176, 9.729], [11.26, 13.061, 9.086], [3.652, 8.828, 7.346], [12.308, 11.25, 6.529], [6.904, 0.802, 5.007], [6.304, 0.981, 10.835], [10.608, 2.083, 11.42], [10.402, 6.17, 11.277], [3.512, 0.735, 8.366], [5.307, 5.326, 10.558], [7.545, 0.059, 7.02], [1.235, 2.9, 12.16], [12.238, 13.163, 7.251], [0.414, 8.629, 8.386], [4.132, 0.546, 3.039], [5.162, 3.956, 1.641], [13.618, 6.368, 2.126], [3.153, 13.419, 11.684], [9.609, 5.359, 4.394], [6.844, 3.118, 8.273], [11.641, 9.334, 13.04], [2.509, 1.171, 1.986], [11.427, 9.398, 2.202], [3.456, 6.131, 3.445], [13.479, 10.111, 12.655], [10.015, 5.66, 6.335], [12.131, 0.137, 1.89]], "Se": [[6.065, 0.068, 0.292], [8.371, 13.981, 3.694], [1.292, 4.324, 13.836], [13.759, 1.456, 9.269], [10.547, 10.639, 0.456], [0.699, 3.056, 3.07], [1.871, 5.258, 6.794], [4.473, 8.8, 12.534], [5.575, 11.381, 9.446], [3.05, 7.654, 1.813], [8.361, 4.077, 9.565], [10.265, 2.633, 9.393], [11.85, 0.316, 4.071], [5.818, 6.055, 6.437], [10.598, 9.893, 4.057], [11.962, 6.077, 0.574], [7.062, 9.291, 1.081], [13.075, 4.804, 3.579], [6.721, 12.145, 13.122], [7.108, 4.077, 6.316], [11.742, 3.784, 0.538], [7.813, 10.536, 6.756], [6.873, 7.228, 8.168], [9.716, 3.29, 1.717], [6.915, 1.727, 12.758], [8.225, 7.558, 2.236], [7.473, 11.99, 2.762], [1.346, 10.35, 4.836], [1.411, 6.328, 12.614], [5.133, 4.9, 13.507], [7.295, 5.851, 13.278], [3.543, 4.193, 9.652], [1.303, 13.701, 0.652], [12.436, 6.02, 10.345], [0.714, 9.548, 0.492], [12.009, 6.811, 6.29], [3.268, 2.63, 11.363], [10.192, 3.144, 3.972]]}}, "notes_on_the_results": {"why_null": "Values of tauc_gap_ev that aren't known to be sound are left out. Values of youngs_modulus_gpa, bulk_modulus_gpa and shear_modulus_gpa that aren't known to be sound are left out."}, "run_times": ["melt and quench on a learned NEP in LAMMPS, and an anneal on PET-MAD-S 1.6, of which only 4 hot melts are used here, 6 runs (100 atoms): 1,242 to 1,304 s each on 4 vCPUs (AMD EPYC).", "r²SCAN+rVV10 dynamics in the DFT code, for one of a quench's four stages, 16 runs (100 atoms): 261 to 416 s each on one H100.", "r²SCAN+rVV10 relaxation, 4 runs (100 atoms): 187 to 292 s each on 8 vCPUs (Intel Xeon).", "r²SCAN optical spectrum and HSE06 levels in the DFT code, 4 runs (100 atoms): 78 to 173 s each on 16 vCPUs (AMD EPYC, Intel Xeon).", "r²SCAN+rVV10 elastic constants in the DFT code, with the ions' moves proposed by the learned potential PET-MAD-S 1.6, 3 runs (100 atoms): 171 to 211 s each on 16 vCPUs (AMD EPYC, Intel Xeon).", "r²SCAN response to a field in the DFT code, 2 runs (100 atoms): 24 to 25 s each on one H100.", "r²SCAN+rVV10 force constants in the DFT code, along moves proposed by the learned potential PET-MAD-S 1.6, 2 runs (100 atoms): 164 to 202 s each on 16 vCPUs (AMD EPYC).", "elastic constants in the DFT code, with no result: 264 s on 16 vCPUs (Intel Xeon)."]}